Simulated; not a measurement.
{"formula": "Rb2S", "space_group": "Pnma", "property": "band gap", "method": {"name": "HSE06, without phonons or spin–orbit coupling, but for the values that name the coupling", "program": "dft", "known_error": "In our tests on 150 semiconductors to which it gave 1 to 4 eV, HSE06 missed the measured gap by 0.3 eV on average, and was up to about 1 eV too narrow in ionic ones."}, "values": {"band_gap_eV": 3.12, "gap_type": "direct", "valence_top_at": "Γ", "conduction_bottom_at": "Γ", "least_direct_gap_eV": 3.12, "band_gap_with_spin_orbit_eV": 3.12}, "structure": {"cell": {"a": 8.141, "b": 5.066, "c": 9.916}, "sites": [["Rb", "4c", 0.0254, 0.25, 0.1759], ["Rb", "4c", 0.1501, 0.25, 0.5743], ["S", "4c", 0.2473, 0.25, 0.889]], "relaxed_in": "r²SCAN+rVV10", "starting_structure": "a calculated one from the Materials Project"}, "ground_state": {"method": "r²SCAN+rVV10", "program": "dft", "energy_above_hull_meV_per_atom": 0, "band_gap_eV": 2.61, "magnetic_order": "none"}, "notes_on_the_results": {"notes": ["Spin–orbit coupling doesn't change the gap in r²SCAN on this structure, and so is taken not to change HSE06's."]}, "run_times": {"this_property": ["HSE06 single point with band energies (12 atoms, 45 k-points, bands at 7 k-points): 17 s on 16 vCPUs (AMD EPYC).", "r²SCAN single point, 2 runs (12 atoms): 6 s (24 k-points) and 11 s (108 k-points) on 4 vCPUs (Intel Xeon 6975P-C).", "r²SCAN single point with band energies, 2 runs (12 atoms, 24 k-points): 10 s (bands at 4 k-points) and 20 s (bands at 54 k-points) on 4 vCPUs (AMD EPYC).", "r²SCAN+SOC single point with band energies (12 atoms, 24 k-points, with a search for the band edges over many further k-points): 12 s on 16 vCPUs (AMD EPYC).", "Together these used 11 vCPU-minutes.", "Of these, the runs added for a study of the band edges with spin–orbit coupling (methods run: r²SCAN, r²SCAN+SOC) used 6.3 vCPU-minutes.", "A calculation may also rest on runs that weren't added for it."]}}